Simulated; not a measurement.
{"formula": "Rb2AgVS4", "space_group": "Fddd", "property": "a calculation that gave no result", "of": "the paramagnet's gap, local moments and mass enhancement, from its d electrons' repulsion", "method": {"name": "DFT+DMFT, starting from the crystal as relaxed in r²SCAN+rVV10", "program": "Quantum ESPRESSO 7.5", "settings": {"double_counting": "fixed", "kelvin": 600, "anion_u": true}, "in_general": "Dynamical mean-field theory solves open d shells' density–density repulsion by quantum Monte Carlo, without magnetic order, spin–orbit coupling or correlations between atoms. It starts from DFT, with a fixed U lowering anions' p levels. U is from linear response (±0.5 eV), and J 70% of the atom's. Gaps are mostly within 1 eV of measurement (Fe₂O₃'s is nearly doubled), γ within about threefold. Some Mott insulators stay metallic. Its bands are r²SCAN's, or PBEsol's if that loop fails, lets a d count run away or loses a high spin. In our tests its gaps on r²SCAN's and PBEsol's bands differed by up to about 0.8 eV, either way. On r²SCAN's its γ was lower in 9 of 10 metals, typically by 15%, and so further below measurement in 8. On r²SCAN's bands over a third of the high-spin oxides of Mn, Fe and Co didn't settle, and so got no values. On PBEsol's, the fluoride MnF₂'s gap is 2 to 4 eV too narrow. Quantum ESPRESSO gives the bands and U. TRIQS gives the orbitals and lattice sums, and w2dynamics the Monte Carlo, which TRIQS repeats. Our own scripts run the loop, fit the self-energy, and derive gaps, masses and γ."}, "notes": ["Its times may leave out other runs that it had begun."], "structure": {"origin_choice": 2, "cell": {"a": 5.784, "b": 13.261, "c": 22.892}, "sites": [["Rb", "16g", 0.125, 0.125, 0.4439], ["Ag", "8a", 0.125, 0.125, 0.125], ["V", "8b", 0.125, 0.125, 0.625], ["S", "32h", 0.0796, 0.2773, 0.9309]], "relaxed_in": "r²SCAN+rVV10", "starting_structure": "a measured one from the Crystallography Open Database"}, "notes_on_the_results": {"notes": ["In PBEsol without spin, the d shells of Ag and V have under 0.25 states in the nearest 1.5 eV of the filled bands or of the empty ones. That is this method's cut-off, so it finds no open shell to correlate."]}, "run_times": {"this_calculation": ["Quantum ESPRESSO, PBEsol ground state with its orbital projections (16 atoms): 1.8 min on 16 vCPUs (AMD EPYC)."]}}